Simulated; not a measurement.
{"material": "amorphous Ga₁O₁.₀₉N₀.₂₇ on InP", "family": "amorphous insulators on silicon, germanium and other cubic channels", "design": {"channel": "InP", "host": "Ga", "guest": null, "share": 0.2, "nitrogen": 0.2}, "what": "one periodic stack of amorphous Ga₁O₁.₀₉N₀.₂₇ and InP(001), with two interfaces", "formula": "Ga75In48N23O90P40", "method": "A stack is periodic, with two abrupt interfaces on InP(001), and has no native oxide, interlayer, hydrogen or fixed charge. Both of the channel's faces end in In. The insulator has just enough extra anions to take the electrons of the faces' cut bonds. The insulator was melted and quenched between the faces by the learned potential PET-MAD, with every mass set to 25 u, under restraints that keep the channel whole, its back bonds free of anions, the anions apart and the film unpolarised. Then r²SCAN relaxed it for up to about eight steps at one k-point, with the channel's inner planes held, and lined up the two sides by the potentials at their atoms. The insulator's edges are medians over 6 cells of the glass alone, which PET-MAD quenched and r²SCAN relaxed. They are from PBE0 with 1/ε∞ of exact exchange, in one snapshot of PET-MAD's zero-point and 300 K vibrations. The channel's edges are HSE06's at r²SCAN's lattice, with the valence edge raised as spin–orbit coupling raises r²SCAN's. The code is our DFT code, but for the channel's lattice and spin–orbit shift and the glass's ε∞, which are VASP's.", "check_against_measurements": {"summary": "This method failed its check, against internal photoemission from one group on 12 channels and photoemission from seven groups on silicon. Between channels, a change in the insulator's conduction edge over the channel's valence edge was 0.68 eV off (root mean square), where 0.5 was allowed and predicting no change gives 0.70. A change of insulator was 0.69 eV off for electrons, against 0.64, and 0.87 for holes, against 0.92. Without silica, both were about twice as far off as predicting no change. Against internal photoemission, the conduction edges of insulators other than silica lay 0.5 eV too low on silicon, on average, and 0.5 eV too high on germanium. Barriers for holes were 0.7 eV too high on average, and Al₂O₃'s and HfO₂'s on silicon 0.9 to 2.3 eV too high. Nine of the alloy channels weren't compared, SiGe among them. The channel's gap, which the barrier for electrons subtracts, is unchecked, as are the density, the permittivity and the bonds.", "properties": {}}, "caveats": ["The potential feels no long-range field, and it sets where the ions near the interface end up, and so the interface's dipole. Melting eight pairs again in r²SCAN moved their mean barriers by up to 0.7 eV, and the standard errors leave that out.", "A stack has a gap if r²SCAN gives it over 0.3 eV at its one k-point. The others are averaged in, and the mean is unsound if they are the majority.", "By our own rule, a cell is partly crystallised if its cations' strongest Bragg peak is over half a perfect crystal's. Glassy ones have 0.15 to 0.4 of it, and some lie between.", "The hybrid's gaps of these glasses can miss those of real films by about 2 eV either way. Silica's is 9.9 eV against a measured 8.9 (Afanas'ev and Stesmans, 2000)."], "this_stack": {"electron_barrier_ev": 0.832, "hole_barrier_ev": 1.468, "r2scan_gap_at_one_k_point_ev": 0.953}, "mean_of_all_stacks": {"electron_barrier_ev": 0.614, "hole_barrier_ev": 1.69, "percent_with_a_gap": 100.0}, "partly_crystallised": false, "strongest_bragg_peak_of_the_cations": 0.143, "mean_atom_of_the_channel_faces": {"bonds_to_insulator_anions": 2.438, "bonds_to_insulator_cations": 0.438, "bonds_along_the_face": 0.0, "share_with_under_four_bonds": 0.0}, "largest_force_left_ev_angstrom": 0.111, "quench_ps": 14.7, "structure_from_learned_potential": {"lattice_angstrom": [[11.81, 0.0, 0.0], [0.0, 11.81, 0.0], [0.0, 0.0, 35.253]], "sites_fractional": [["In", 0.0513, 0.0339, 0.4134], ["In", 0.2789, 0.2814, 0.4341], ["In", 0.0345, 0.5181, 0.4117], ["In", 0.2964, 0.7552, 0.4193], ["In", 0.5059, 0.0035, 0.407], ["In", 0.8002, 0.3005, 0.4252], ["In", 0.5161, 0.5123, 0.4186], ["In", 0.7453, 0.739, 0.4197], ["P", 0.1472, 0.3706, 0.3784], ["P", 0.3815, 0.1518, 0.3782], ["P", 0.1454, 0.8723, 0.3789], ["P", 0.393, 0.6258, 0.3731], ["P", 0.6444, 0.3781, 0.38], ["P", 0.8869, 0.1345, 0.3794], ["P", 0.6375, 0.8718, 0.3741], ["P", 0.8859, 0.632, 0.3766], ["In", 0.0081, 0.2567, 0.3354], ["In", 0.261, 0.0114, 0.3365], ["In", 0.0095, 0.7601, 0.3353], ["In", 0.2561, 0.5038, 0.3347], ["In", 0.5125, 0.2593, 0.3354], ["In", 0.762, 0.0087, 0.3357], ["In", 0.5072, 0.7565, 0.3325], ["In", 0.7573, 0.5055, 0.3352], ["P", 0.125, 0.125, 0.2931], ["P", 0.375, 0.375, 0.2931], ["P", 0.125, 0.625, 0.2931], ["P", 0.375, 0.875, 0.2931], ["P", 0.625, 0.125, 0.2931], ["P", 0.875, 0.375, 0.2931], ["P", 0.625, 0.625, 0.2931], ["P", 0.875, 0.875, 0.2931], ["In", 0.0, 0.0, 0.2512], ["In", 0.25, 0.25, 0.2512], ["In", 0.0, 0.5, 0.2512], ["In", 0.25, 0.75, 0.2512], ["In", 0.5, 0.0, 0.2512], ["In", 0.75, 0.25, 0.2512], ["In", 0.5, 0.5, 0.2512], ["In", 0.75, 0.75, 0.2512], ["P", 0.125, 0.375, 0.2094], ["P", 0.375, 0.125, 0.2094], ["P", 0.125, 0.875, 0.2094], ["P", 0.375, 0.625, 0.2094], ["P", 0.625, 0.375, 0.2094], ["P", 0.875, 0.125, 0.2094], ["P", 0.625, 0.875, 0.2094], ["P", 0.875, 0.625, 0.2094], ["In", 0.0, 0.25, 0.1675], ["In", 0.25, 0.0, 0.1675], ["In", 0.0, 0.75, 0.1675], ["In", 0.25, 0.5, 0.1675], ["In", 0.5, 0.25, 0.1675], ["In", 0.75, 0.0, 0.1675], ["In", 0.5, 0.75, 0.1675], ["In", 0.75, 0.5, 0.1675], ["P", 0.125, 0.125, 0.1256], ["P", 0.375, 0.375, 0.1256], ["P", 0.125, 0.625, 0.1256], ["P", 0.375, 0.875, 0.1256], ["P", 0.625, 0.125, 0.1256], ["P", 0.875, 0.375, 0.1256], ["P", 0.625, 0.625, 0.1256], ["P", 0.875, 0.875, 0.1256], ["In", 0.9959, 0.0074, 0.0842], ["In", 0.2419, 0.2587, 0.084], ["In", 0.0001, 0.5004, 0.0823], ["In", 0.2474, 0.7539, 0.0825], ["In", 0.499, 0.9988, 0.0831], ["In", 0.746, 0.2525, 0.083], ["In", 0.5004, 0.5011, 0.0821], ["In", 0.7433, 0.754, 0.0837], ["P", 0.1144, 0.3702, 0.0375], ["P", 0.3777, 0.1386, 0.046], ["P", 0.1254, 0.8936, 0.0408], ["P", 0.3668, 0.6212, 0.0416], ["P", 0.6301, 0.3786, 0.037], ["P", 0.8649, 0.1222, 0.0412], ["P", 0.6123, 0.8667, 0.0398], ["P", 0.8722, 0.6314, 0.0424], ["In", 0.9593, 0.2636, 0.9966], ["In", 0.2488, 0.0346, 0.0013], ["In", 0.9776, 0.7813, 0.0059], ["In", 0.2592, 0.4816, 0.9978], ["In", 0.4941, 0.255, 0.9991], ["In", 0.7401, 0.988, 0.9998], ["In", 0.4825, 0.7406, 0.9956], ["In", 0.7513, 0.5174, 0.9961], ["N", 0.2606, 0.5706, 0.9479], ["Ga", 0.9041, 0.473, 0.9246], ["Ga", 0.1118, 0.6369, 0.7794], ["N", 0.2614, 0.9177, 0.5087], ["O", 0.2789, 0.9812, 0.683], ["O", 0.7512, 0.9807, 0.6589], ["N", 0.514, 0.0221, 0.5359], ["Ga", 0.1034, 0.1113, 0.5723], ["O", 0.2836, 0.9562, 0.8984], ["Ga", 0.7601, 0.3145, 0.5127], ["Ga", 0.1009, 0.2791, 0.6396], ["O", 0.8938, 0.4085, 0.9722], ["O", 0.5038, 0.5022, 0.8021], ["N", 0.9344, 0.0063, 0.7928], ["O", 0.2891, 0.3706, 0.7917], ["Ga", 0.2736, 0.6983, 0.8494], ["Ga", 0.2818, 0.5282, 0.4751], ["Ga", 0.4883, 0.7225, 0.8895], ["O", 0.5932, 0.0623, 0.4558], ["N", 0.101, 0.3732, 0.8369], ["O", 0.4004, 0.3477, 0.5401], ["N", 0.0228, 0.3651, 0.6042], ["O", 0.1967, 0.1098, 0.4396], ["O", 0.6311, 0.6866, 0.7576], ["O", 0.6443, 0.7491, 0.8993], ["O", 0.2029, 0.1487, 0.9533], ["O", 0.6599, 0.2243, 0.7888], ["N", 0.1327, 0.1096, 0.6253], ["Ga", 0.9347, 0.7809, 0.7164], ["O", 0.0307, 0.8034, 0.4807], ["O", 0.0378, 0.9918, 0.5468], ["O", 0.9326, 0.1315, 0.5891], ["Ga", 0.3944, 0.9418, 0.8579], ["Ga", 0.4322, 0.024, 0.6985], ["O", 0.3924, 0.7256, 0.5574], ["Ga", 0.5637, 0.6692, 0.6394], ["O", 0.9761, 0.2903, 0.4461], ["Ga", 0.7399, 0.3435, 0.7591], ["Ga", 0.0403, 0.7763, 0.6343], ["O", 0.7933, 0.1719, 0.4706], ["O", 0.3433, 0.9389, 0.595], ["O", 0.057, 0.142, 0.8747], ["O", 0.8636, 0.2586, 0.7447], ["O", 0.431, 0.5512, 0.7243], ["Ga", 0.3785, 0.4899, 0.7736], ["O", 0.3479, 0.045, 0.8252], ["O", 0.2025, 0.7726, 0.8068], ["Ga", 0.978, 0.0597, 0.6381], ["O", 0.6335, 0.8084, 0.6303], ["Ga", 0.7481, 0.7336, 0.8613], ["Ga", 0.0989, 0.9299, 0.5035], ["N", 0.4062, 0.7847, 0.8515], ["Ga", 0.0105, 0.2327, 0.7183], ["Ga", 0.89, 0.9591, 0.5645], ["Ga", 0.4965, 0.4014, 0.5042], ["Ga", 0.0978, 0.52, 0.86], ["O", 0.9645, 0.5312, 0.6764], ["O", 0.5977, 0.5885, 0.5931], ["Ga", 0.0356, 0.3777, 0.4889], ["Ga", 0.0824, 0.9095, 0.7906], ["Ga", 0.7798, 0.6389, 0.7759], ["Ga", 0.3354, 0.774, 0.6077], ["O", 0.202, 0.9527, 0.7581], ["O", 0.1721, 0.6151, 0.4379], ["O", 0.775, 0.9676, 0.5145], ["O", 0.3735, 0.926, 0.9841], ["O", 0.6553, 0.9512, 0.7789], ["N", 0.0506, 0.9017, 0.8448], ["Ga", 0.7922, 0.4582, 0.8417], ["O", 0.4589, 0.1736, 0.9463], ["Ga", 0.8611, 0.827, 0.4913], ["Ga", 0.8147, 0.5983, 0.676], ["O", 0.9974, 0.5237, 0.4727], ["Ga", 0.9669, 0.7624, 0.8407], ["O", 0.1677, 0.7374, 0.889], ["O", 0.4977, 0.9787, 0.8991], ["N", 0.4442, 0.0932, 0.7449], ["O", 0.6242, 0.7761, 0.5306], ["Ga", 0.1267, 0.3551, 0.7823], ["Ga", 0.3509, 0.0105, 0.7762], ["N", 0.407, 0.4297, 0.4578], ["Ga", 0.3014, 0.0209, 0.4653], ["Ga", 0.1481, 0.8917, 0.8872], ["O", 0.488, 0.0406, 0.6512], ["Ga", 0.2416, 0.9854, 0.6325], ["O", 0.8612, 0.8801, 0.9734], ["O", 0.1998, 0.6314, 0.5143], ["N", 0.8705, 0.1975, 0.8341], ["O", 0.8132, 0.5203, 0.6258], ["O", 0.6632, 0.3714, 0.8505], ["Ga", 0.804, 0.1088, 0.9216], ["Ga", 0.9151, 0.2908, 0.5751], ["O", 0.7647, 0.4212, 0.4743], ["Ga", 0.9774, 0.5089, 0.624], ["O", 0.6059, 0.6185, 0.9777], ["O", 0.7722, 0.548, 0.9351], ["O", 0.0066, 0.03, 0.4728], ["O", 0.3747, 0.9166, 0.435], ["N", 0.0752, 0.2141, 0.7667], ["Ga", 0.9889, 0.2796, 0.8573], ["Ga", 0.3933, 0.915, 0.9342], ["O", 0.0225, 0.736, 0.9519], ["O", 0.6882, 0.1186, 0.7181], ["N", 0.0147, 0.6509, 0.6012], ["O", 0.4293, 0.857, 0.7742], ["O", 0.0368, 0.7712, 0.7602], ["Ga", 0.9315, 0.169, 0.7847], ["O", 0.0573, 0.8343, 0.686], ["O", 0.2371, 0.141, 0.5464], ["N", 0.409, 0.6909, 0.6446], ["Ga", 0.0958, 0.4775, 0.7012], ["O", 0.6519, 0.6091, 0.6782], ["O", 0.3555, 0.3456, 0.9772], ["N", 0.1019, 0.3216, 0.6884], ["Ga", 0.3092, 0.7535, 0.5128], ["O", 0.9423, 0.1046, 0.6866], ["O", 0.6027, 0.2759, 0.5037], ["Ga", 0.7401, 0.023, 0.466], ["N", 0.9379, 0.2826, 0.5212], ["O", 0.6818, 0.1514, 0.8846], ["Ga", 0.7209, 0.5715, 0.4883], ["O", 0.8874, 0.7544, 0.887], ["O", 0.3661, 0.6817, 0.4703], ["Ga", 0.5284, 0.1353, 0.4997], ["O", 0.8509, 0.65, 0.7285], ["O", 0.8115, 0.8985, 0.4452], ["Ga", 0.574, 0.0993, 0.9208], ["Ga", 0.6381, 0.9228, 0.5456], ["Ga", 0.0753, 0.1067, 0.9255], ["Ga", 0.9111, 0.671, 0.564], ["O", 0.8044, 0.5777, 0.5433], ["O", 0.0651, 0.9491, 0.9281], ["Ga", 0.9264, 0.8607, 0.9259], ["Ga", 0.9497, 0.1715, 0.4827], ["O", 0.5397, 0.8866, 0.7049], ["O", 0.0371, 0.5379, 0.9083], ["O", 0.6647, 0.4314, 0.7273], ["Ga", 0.7282, 0.5013, 0.583], ["O", 0.7057, 0.5844, 0.8515], ["Ga", 0.2855, 0.2712, 0.5195], ["O", 0.8196, 0.6878, 0.4735], ["O", 0.1888, 0.8301, 0.6237], ["O", 0.9051, 0.8097, 0.542], ["Ga", 0.3605, 0.0021, 0.5477], ["Ga", 0.7108, 0.2238, 0.8396], ["N", 0.3312, 0.3428, 0.8926], ["Ga", 0.8095, 0.9101, 0.7832], ["Ga", 0.9476, 0.0352, 0.8497], ["Ga", 0.3316, 0.6329, 0.6875], ["O", 0.0277, 0.6222, 0.8258], ["O", 0.8639, 0.9891, 0.8938], ["N", 0.6897, 0.0948, 0.9572], ["Ga", 0.3183, 0.7538, 0.7706], ["N", 0.8179, 0.7649, 0.8114], ["O", 0.8898, 0.3987, 0.8778], ["Ga", 0.5975, 0.9387, 0.6588], ["O", 0.2737, 0.6044, 0.7761], ["O", 0.4433, 0.7673, 0.9381], ["O", 0.8371, 0.8988, 0.7298], ["Ga", 0.3231, 0.2517, 0.9347], ["O", 0.6385, 0.6138, 0.4427], ["N", 0.2597, 0.5426, 0.8593], ["Ga", 0.5881, 0.5622, 0.725], ["O", 0.8024, 0.4798, 0.7897], ["O", 0.0857, 0.4932, 0.755], ["O", 0.2831, 0.7563, 0.719], ["O", 0.2036, 0.5577, 0.6774], ["Ga", 0.3409, 0.5011, 0.9074], ["N", 0.5007, 0.5567, 0.8954], ["O", 0.9499, 0.9142, 0.6175], ["Ga", 0.5602, 0.4959, 0.8492], ["Ga", 0.0805, 0.6548, 0.4815], ["Ga", 0.2676, 0.3755, 0.8458], ["Ga", 0.6305, 0.6032, 0.9264], ["Ga", 0.7895, 0.8541, 0.6309], ["Ga", 0.8055, 0.0361, 0.7043], ["Ga", 0.5425, 0.6608, 0.5492], ["N", 0.1968, 0.3662, 0.4859], ["Ga", 0.1914, 0.8783, 0.7103], ["O", 0.8671, 0.7475, 0.6607], ["Ga", 0.5986, 0.1027, 0.7588], ["O", 0.5833, 0.5333, 0.5175], ["O", 0.9423, 0.175, 0.9431], ["O", 0.7634, 0.3512, 0.5659], ["O", 0.3749, 0.1588, 0.483], ["Ga", 0.1345, 0.6479, 0.9318], ["O", 0.7493, 0.9338, 0.5848], ["Ga", 0.5726, 0.8373, 0.753]]}, "structure_after_r2scan": {"lattice_angstrom": [[11.81, 0.0, 0.0], [0.0, 11.81, 0.0], [0.0, 0.0, 35.253]], "sites_fractional": [["In", 0.0414, 0.0301, 0.4131], ["In", 0.2663, 0.2752, 0.4352], ["In", 0.0223, 0.5106, 0.4126], ["In", 0.2863, 0.7486, 0.4208], ["In", 0.4953, 0.9974, 0.4097], ["In", 0.7888, 0.2922, 0.4247], ["In", 0.5025, 0.5034, 0.4192], ["In", 0.7272, 0.7286, 0.4208], ["P", 0.1397, 0.367, 0.3791], ["P", 0.376, 0.148, 0.3794], ["P", 0.1386, 0.8678, 0.3797], ["P", 0.3856, 0.6231, 0.3738], ["P", 0.6368, 0.3756, 0.3801], ["P", 0.8798, 0.1311, 0.379], ["P", 0.6301, 0.8696, 0.3757], ["P", 0.8776, 0.6302, 0.3778], ["In", 0.0039, 0.2526, 0.3354], ["In", 0.2568, 0.0073, 0.3372], ["In", 0.0046, 0.7553, 0.3356], ["In", 0.2508, 0.4996, 0.3351], ["In", 0.5075, 0.2545, 0.3356], ["In", 0.7567, 0.0041, 0.3358], ["In", 0.5029, 0.7524, 0.3329], ["In", 0.7532, 0.5024, 0.3354], ["P", 0.125, 0.125, 0.2931], ["P", 0.375, 0.375, 0.2931], ["P", 0.125, 0.625, 0.2931], ["P", 0.375, 0.875, 0.2931], ["P", 0.625, 0.125, 0.2931], ["P", 0.875, 0.375, 0.2931], ["P", 0.625, 0.625, 0.2931], ["P", 0.875, 0.875, 0.2931], ["In", 0.0, 0.0, 0.2512], ["In", 0.25, 0.25, 0.2512], ["In", 0.0, 0.5, 0.2512], ["In", 0.25, 0.75, 0.2512], ["In", 0.5, 0.0, 0.2512], ["In", 0.75, 0.25, 0.2512], ["In", 0.5, 0.5, 0.2512], ["In", 0.75, 0.75, 0.2512], ["P", 0.125, 0.375, 0.2094], ["P", 0.375, 0.125, 0.2094], ["P", 0.125, 0.875, 0.2094], ["P", 0.375, 0.625, 0.2094], ["P", 0.625, 0.375, 0.2094], ["P", 0.875, 0.125, 0.2094], ["P", 0.625, 0.875, 0.2094], ["P", 0.875, 0.625, 0.2094], ["In", 0.0, 0.25, 0.1675], ["In", 0.25, 0.0, 0.1675], ["In", 0.0, 0.75, 0.1675], ["In", 0.25, 0.5, 0.1675], ["In", 0.5, 0.25, 0.1675], ["In", 0.75, 0.0, 0.1675], ["In", 0.5, 0.75, 0.1675], ["In", 0.75, 0.5, 0.1675], ["P", 0.125, 0.125, 0.1256], ["P", 0.375, 0.375, 0.1256], ["P", 0.125, 0.625, 0.1256], ["P", 0.375, 0.875, 0.1256], ["P", 0.625, 0.125, 0.1256], ["P", 0.875, 0.375, 0.1256], ["P", 0.625, 0.625, 0.1256], ["P", 0.875, 0.875, 0.1256], ["In", 0.9956, 0.0064, 0.0842], ["In", 0.2414, 0.2582, 0.0838], ["In", 0.9992, 0.4994, 0.0824], ["In", 0.2461, 0.7536, 0.0825], ["In", 0.4979, 0.9988, 0.0834], ["In", 0.745, 0.2525, 0.0828], ["In", 0.4991, 0.5005, 0.0818], ["In", 0.743, 0.7532, 0.0837], ["P", 0.1074, 0.3636, 0.0381], ["P", 0.3744, 0.1347, 0.0459], ["P", 0.1209, 0.8889, 0.0404], ["P", 0.3593, 0.6153, 0.042], ["P", 0.6231, 0.3731, 0.0368], ["P", 0.8595, 0.1165, 0.0417], ["P", 0.6045, 0.8605, 0.0409], ["P", 0.8671, 0.6263, 0.0427], ["In", 0.9513, 0.2571, 0.9968], ["In", 0.2442, 0.0294, 0.0018], ["In", 0.9694, 0.7781, 0.0061], ["In", 0.2512, 0.4738, 0.9984], ["In", 0.4887, 0.2462, 0.9974], ["In", 0.7297, 0.984, 0.0015], ["In", 0.4731, 0.737, 0.9966], ["In", 0.742, 0.5133, 0.9969], ["N", 0.2393, 0.5578, 0.9481], ["Ga", 0.8841, 0.4578, 0.9248], ["Ga", 0.0841, 0.6204, 0.7796], ["N", 0.2405, 0.9099, 0.5093], ["O", 0.2503, 0.9691, 0.6843], ["O", 0.723, 0.9646, 0.6613], ["N", 0.4861, 0.0177, 0.5401], ["Ga", 0.0794, 0.0989, 0.5726], ["O", 0.2627, 0.9409, 0.9003], ["Ga", 0.7421, 0.2996, 0.5118], ["Ga", 0.0731, 0.2653, 0.6405], ["O", 0.8853, 0.4028, 0.9738], ["O", 0.4741, 0.4889, 0.8045], ["N", 0.9093, 0.9899, 0.7946], ["O", 0.2648, 0.3546, 0.7916], ["Ga", 0.2501, 0.6844, 0.8499], ["Ga", 0.2691, 0.5199, 0.4762], ["Ga", 0.4646, 0.7049, 0.891], ["O", 0.5743, 0.0508, 0.4602], ["N", 0.0785, 0.3582, 0.8372], ["O", 0.3835, 0.3364, 0.5411], ["N", 0.9948, 0.3524, 0.6055], ["O", 0.183, 0.1039, 0.4401], ["O", 0.6055, 0.6699, 0.7588], ["O", 0.621, 0.7327, 0.9004], ["O", 0.1849, 0.1392, 0.9546], ["O", 0.6347, 0.2052, 0.7907], ["N", 0.1029, 0.0979, 0.6256], ["Ga", 0.9071, 0.7659, 0.7174], ["O", 0.0186, 0.7889, 0.483], ["O", 0.0109, 0.9826, 0.5472], ["O", 0.8972, 0.1173, 0.5902], ["Ga", 0.3723, 0.9258, 0.8591], ["Ga", 0.4046, 0.0087, 0.7002], ["O", 0.372, 0.7181, 0.559], ["Ga", 0.5375, 0.6522, 0.6403], ["O", 0.9629, 0.2821, 0.4468], ["Ga", 0.7124, 0.3248, 0.7604], ["Ga", 0.0128, 0.7671, 0.6352], ["O", 0.7776, 0.165, 0.4697], ["O", 0.3126, 0.9287, 0.5959], ["O", 0.0353, 0.1281, 0.8757], ["O", 0.8367, 0.2407, 0.7461], ["O", 0.4044, 0.5379, 0.7254], ["Ga", 0.3523, 0.4758, 0.7743], ["O", 0.3196, 0.0269, 0.8267], ["O", 0.1784, 0.7599, 0.8078], ["Ga", 0.9477, 0.0475, 0.6382], ["O", 0.6083, 0.7909, 0.6333], ["Ga", 0.7243, 0.7175, 0.8623], ["Ga", 0.079, 0.9226, 0.5047], ["N", 0.3841, 0.7688, 0.853], ["Ga", 0.9839, 0.2163, 0.719], ["Ga", 0.8528, 0.9634, 0.5632], ["Ga", 0.4794, 0.3912, 0.5054], ["Ga", 0.0748, 0.5053, 0.8598], ["O", 0.9375, 0.5172, 0.6765], ["O", 0.5736, 0.5775, 0.5932], ["Ga", 0.0214, 0.3661, 0.49], ["Ga", 0.0573, 0.8924, 0.7921], ["Ga", 0.7541, 0.6225, 0.7772], ["Ga", 0.3108, 0.7633, 0.6092], ["O", 0.1751, 0.9379, 0.7591], ["O", 0.1612, 0.6053, 0.4391], ["O", 0.7396, 0.9994, 0.524], ["O", 0.3684, 0.9185, 0.9852], ["O", 0.6294, 0.9344, 0.7807], ["N", 0.0268, 0.8869, 0.8465], ["Ga", 0.7682, 0.4413, 0.8426], ["O", 0.4408, 0.1608, 0.9465], ["Ga", 0.8567, 0.8007, 0.4899], ["Ga", 0.788, 0.5845, 0.6768], ["O", 0.985, 0.5123, 0.474], ["Ga", 0.9422, 0.7478, 0.842], ["O", 0.1462, 0.7233, 0.8897], ["O", 0.4782, 0.9641, 0.8999], ["N", 0.4172, 0.0777, 0.7468], ["O", 0.5999, 0.7741, 0.5321], ["Ga", 0.1025, 0.3382, 0.7826], ["Ga", 0.3236, 0.9934, 0.7775], ["N", 0.3924, 0.4216, 0.4587], ["Ga", 0.2847, 0.0129, 0.4663], ["Ga", 0.1267, 0.8772, 0.8883], ["O", 0.4609, 0.0233, 0.6529], ["Ga", 0.2123, 0.9729, 0.6339], ["O", 0.8473, 0.8728, 0.9753], ["O", 0.1876, 0.62, 0.5158], ["N", 0.8479, 0.1816, 0.8353], ["O", 0.7859, 0.508, 0.6257], ["O", 0.639, 0.355, 0.8517], ["Ga", 0.7856, 0.1002, 0.9232], ["Ga", 0.8905, 0.2776, 0.5753], ["O", 0.7474, 0.4093, 0.4745], ["Ga", 0.9491, 0.498, 0.6239], ["O", 0.5939, 0.6124, 0.9792], ["O", 0.7498, 0.5277, 0.9354], ["O", 0.9913, 0.0198, 0.4725], ["O", 0.3616, 0.9112, 0.4363], ["N", 0.0501, 0.1971, 0.7672], ["Ga", 0.9671, 0.2643, 0.8576], ["Ga", 0.3746, 0.8995, 0.9349], ["O", 0.0021, 0.7235, 0.9524], ["O", 0.6606, 0.1038, 0.7198], ["N", 0.9827, 0.6433, 0.6016], ["O", 0.4028, 0.84, 0.7759], ["O", 0.0104, 0.755, 0.7612], ["Ga", 0.9071, 0.1519, 0.7857], ["O", 0.0305, 0.8196, 0.6874], ["O", 0.2157, 0.1308, 0.548], ["N", 0.3828, 0.6759, 0.6456], ["Ga", 0.0677, 0.4625, 0.7018], ["O", 0.6253, 0.5897, 0.6791], ["O", 0.3451, 0.3356, 0.9777], ["N", 0.0759, 0.3064, 0.6895], ["Ga", 0.292, 0.7469, 0.5141], ["O", 0.9144, 0.0913, 0.6873], ["O", 0.5839, 0.2657, 0.5046], ["Ga", 0.7202, 0.0165, 0.4728], ["N", 0.923, 0.2685, 0.522], ["O", 0.6627, 0.1371, 0.8863], ["Ga", 0.704, 0.558, 0.4891], ["O", 0.8628, 0.7422, 0.8883], ["O", 0.3522, 0.6762, 0.472], ["Ga", 0.5076, 0.1267, 0.5029], ["O", 0.8238, 0.6341, 0.7296], ["O", 0.7854, 0.8873, 0.4538], ["Ga", 0.5556, 0.0834, 0.9219], ["Ga", 0.6105, 0.9198, 0.5495], ["Ga", 0.0573, 0.094, 0.9263], ["Ga", 0.8795, 0.6695, 0.5648], ["O", 0.7782, 0.5715, 0.5434], ["O", 0.0457, 0.9369, 0.9293], ["Ga", 0.9057, 0.849, 0.9268], ["Ga", 0.9335, 0.1614, 0.4822], ["O", 0.511, 0.8706, 0.707], ["O", 0.0153, 0.5243, 0.9081], ["O", 0.6309, 0.4116, 0.7301], ["Ga", 0.703, 0.4895, 0.5825], ["O", 0.683, 0.5682, 0.8525], ["Ga", 0.2681, 0.2603, 0.5206], ["O", 0.8096, 0.6663, 0.4721], ["O", 0.1635, 0.8162, 0.6259], ["O", 0.8712, 0.8078, 0.5413], ["Ga", 0.3331, 0.9961, 0.5495], ["Ga", 0.6885, 0.2076, 0.841], ["N", 0.3082, 0.3294, 0.8931], ["Ga", 0.7843, 0.8938, 0.7845], ["Ga", 0.9245, 0.0205, 0.8511], ["Ga", 0.3049, 0.6185, 0.6884], ["O", 0.0033, 0.608, 0.8265], ["O", 0.8431, 0.9776, 0.8961], ["N", 0.6702, 0.089, 0.9594], ["Ga", 0.2908, 0.7382, 0.771], ["N", 0.7938, 0.7488, 0.8126], ["O", 0.8669, 0.3818, 0.8785], ["Ga", 0.5703, 0.9207, 0.661], ["O", 0.2455, 0.589, 0.7767], ["O", 0.4218, 0.7519, 0.9396], ["O", 0.8122, 0.8849, 0.7313], ["Ga", 0.3065, 0.2411, 0.9356], ["O", 0.62, 0.6074, 0.4448], ["N", 0.2367, 0.5282, 0.8596], ["Ga", 0.5618, 0.5457, 0.7261], ["O", 0.7764, 0.4622, 0.7906], ["O", 0.0583, 0.4769, 0.7555], ["O", 0.2567, 0.7428, 0.7195], ["O", 0.1766, 0.5437, 0.6789], ["Ga", 0.3183, 0.4877, 0.9075], ["N", 0.4791, 0.5402, 0.8973], ["O", 0.9239, 0.9016, 0.6192], ["Ga", 0.5365, 0.4796, 0.8507], ["Ga", 0.0699, 0.6406, 0.4828], ["Ga", 0.2454, 0.3616, 0.846], ["Ga", 0.6093, 0.5878, 0.9278], ["Ga", 0.7644, 0.8407, 0.6327], ["Ga", 0.7787, 0.0224, 0.7059], ["Ga", 0.523, 0.6541, 0.5495], ["N", 0.1823, 0.3565, 0.4872], ["Ga", 0.1639, 0.8643, 0.7112], ["O", 0.8403, 0.7335, 0.6626], ["Ga", 0.5719, 0.0854, 0.7605], ["O", 0.5634, 0.5246, 0.5182], ["O", 0.9253, 0.1651, 0.9443], ["O", 0.743, 0.3416, 0.5646], ["O", 0.3559, 0.1504, 0.4847], ["Ga", 0.1122, 0.6327, 0.932], ["O", 0.7228, 0.9159, 0.5878], ["Ga", 0.5461, 0.8205, 0.7549]]}, "definitions": "The barrier for holes is the channel's valence edge less the insulator's, and that for electrons is the insulator's conduction edge less the channel's. By our own rule, the glass's valence edge passes over one filled level for every 20 anions, which in oxides usually puts it 0.2 to 0.7 eV under the highest, and with nitrogen can put it further. Its conduction edge passes over up to as many empty levels that are spread over fewer than ten atoms.", "run_times": ["r²SCAN and HSE06 on the channel's crystal in our DFT code (8 atoms): 28 s on 16 vCPUs (AMD EPYC).", "melt, quench and vibrations of the glass with PET-MAD, 6 runs (130 atoms): 6,587 to 6,992 s each on 4 vCPUs (AMD EPYC).", "r²SCAN relaxation of the glass in our DFT code, 6 runs (130 atoms): 190 to 612 s each on 16 vCPUs (AMD EPYC, Intel Xeon).", "levels of the glass in our DFT code, once with HSE06 and twice with dielectric-dependent PBE0, 6 runs (130 atoms): 542 to 1,882 s each on 16 vCPUs (AMD EPYC, Intel Xeon).", "melt and quench of the insulator on the channel with PET-MAD, 10 runs (276 atoms): 729 to 1,664 s each on 16 vCPUs (AMD EPYC, Intel Xeon).", "r²SCAN relaxation of the stack in our DFT code, 10 runs (276 atoms): 259 to 909 s each on 16 vCPUs (AMD EPYC, Intel Xeon)."]}